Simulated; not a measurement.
{"series": "Fluorite oxides with 2 uncompensated anion vacancies, in a cell of 32 formula units, as a (111) film at 0% strain", "what_changes": "the host", "about": "These values are gathered from the members' own records, and the series may have further members that aren't given here. A pair of members is compared in the methods that have both. The methods disagree on it if two put it in opposite orders, each by more than any stated margin, and it's otherwise too close to tell if one is within that margin. Signs are counted likewise. A percentage is null where the mean size is within the margin. Agreement between methods doesn't show that they're right.", "quantities": [{"quantity": "the monoclinic (P2₁/c) phase's energy over that of the polar phase in the film's named orientation, in meV per formula unit", "methods_and_checks": ["DFT, from structures that the learned potential PET-MAD proposed. Each semilocal functional has its own relaxations, and any other method is a single point on those of r²SCAN+rVV10. A film is a bulk cell, strained from its own composition's stress-free polar phase. This phase takes its lowest orientation on that plane in r²SCAN+rVV10, while the polar one that it's set against isn't turned. The other methods mostly keep that orientation, which needn't be their lowest. The nearest checks against measurements follow, for r²SCAN+rVV10. The tetragonal phase's energy over the monoclinic's at 0 K, against the heats of that change in hot HfO2 and ZrO2: 28% too high on 2 values (mark 30%); the change is 98% off. This missed our marks. Whether the dopants with which one lab found a high remanent polarisation (Y, La, Sr, Ba, Nd, Sm and Er) favour polar over monoclinic HfO2, at 6.25%, more than those with a low one (Al, Ga, In, Mg, Co and Ni): 42 of 42 pairs go the right way. This met our marks. The order within either group wasn't tested. Which way HfO2's phases move with more Y, Sr, Ba, Mg or Ce, against experiment: 5 of 6 go the right way. This met our marks. The wrong one is Mg's."], "members": [{"member": "Hf0.5Zr0.5O2", "note": "Its own record lists a doubt. The cell that is listed as the monoclinic phase is strongly distorted, and lies 33% of the way to the tetragonal phase.", "r²SCAN": 34.0, "PBEsol": 45.7, "LDA": 65.4, "HSE06": 21.1}, {"member": "HfO2", "note": "Its own record lists a doubt. The cell that is listed as the monoclinic phase is strongly distorted, and lies 29% of the way to the tetragonal phase.", "r²SCAN": 32.5, "PBEsol": 41.5, "LDA": 60.4, "HSE06": 16.0}, {"member": "ZrO2", "note": "Its own record lists a doubt. The cell that is listed as the monoclinic phase is strongly distorted, and lies 44% of the way to the tetragonal phase. In LDA, the monoclinic phase relaxed to a structure nearer to the tetragonal phase.", "r²SCAN": 32.7, "PBEsol": 40.9, "HSE06": 23.5}]}, {"quantity": "the tetragonal (P4₂/nmc) phase's energy over that of the polar phase in the film's named orientation, in meV per formula unit", "methods_and_checks": ["DFT, from structures that the learned potential PET-MAD proposed. Each semilocal functional has its own relaxations, and any other method is a single point on those of r²SCAN+rVV10. A film is a bulk cell, strained from its own composition's stress-free polar phase. This phase takes its lowest orientation on that plane in r²SCAN+rVV10, while the polar one that it's set against isn't turned. The other methods mostly keep that orientation, which needn't be their lowest. The nearest checks against measurements follow, for r²SCAN+rVV10. The tetragonal phase's energy over the monoclinic's at 0 K, against the heats of that change in hot HfO2 and ZrO2: 28% too high on 2 values (mark 30%); the change is 98% off. This missed our marks. Whether the dopants with which one lab found a high remanent polarisation (Y, La, Sr, Ba, Nd, Sm and Er) favour polar over monoclinic HfO2, at 6.25%, more than those with a low one (Al, Ga, In, Mg, Co and Ni): 42 of 42 pairs go the right way. This met our marks. The order within either group wasn't tested. Which way HfO2's phases move with more Y, Sr, Ba, Mg or Ce, against experiment: 5 of 6 go the right way. This met our marks. The wrong one is Mg's."], "members": [{"member": "Hf0.5Zr0.5O2", "r²SCAN+rVV10": 44.0, "r²SCAN": 46.2, "PBEsol": 43.5, "LDA": 32.2, "HSE06": 44.6}, {"member": "HfO2", "note": "Its own record lists a doubt. Of the Hf and Zr that could have eight bonds in the tetragonal cell, fewer keep them in r²SCAN (38%) than in r²SCAN+rVV10 (88%). So that cell has distorted there, and part of the difference between the functionals is one of structure.", "r²SCAN+rVV10": 73.4, "PBEsol": 68.3, "LDA": 62.8, "HSE06": 67.9}, {"member": "ZrO2", "r²SCAN+rVV10": 19.8, "r²SCAN": 23.2, "PBEsol": 21.3, "LDA": 6.0, "HSE06": 24.2}]}, {"quantity": "the best-oriented polar phase's energy over that of the polar phase in the film's named orientation, in meV per formula unit", "methods_and_checks": ["DFT, from structures that the learned potential PET-MAD proposed. Each semilocal functional has its own relaxations, and any other method is a single point on those of r²SCAN+rVV10. A film is a bulk cell, strained from its own composition's stress-free polar phase. This phase takes its lowest orientation on that plane in r²SCAN+rVV10, while the polar one that it's set against isn't turned. The other methods mostly keep that orientation, which needn't be their lowest. The nearest checks against measurements follow, for r²SCAN+rVV10. The tetragonal phase's energy over the monoclinic's at 0 K, against the heats of that change in hot HfO2 and ZrO2: 28% too high on 2 values (mark 30%); the change is 98% off. This missed our marks. Whether the dopants with which one lab found a high remanent polarisation (Y, La, Sr, Ba, Nd, Sm and Er) favour polar over monoclinic HfO2, at 6.25%, more than those with a low one (Al, Ga, In, Mg, Co and Ni): 42 of 42 pairs go the right way. This met our marks. The order within either group wasn't tested. Which way HfO2's phases move with more Y, Sr, Ba, Mg or Ce, against experiment: 5 of 6 go the right way. This met our marks. The wrong one is Mg's."], "members": [{"member": "Hf0.5Zr0.5O2", "r²SCAN+rVV10": 0.0, "r²SCAN": 0.0, "PBEsol": 0.0, "LDA": 0.0, "HSE06": 0.0}, {"member": "HfO2", "r²SCAN+rVV10": 0.0, "r²SCAN": 0.0, "PBEsol": 0.0, "LDA": 0.0, "HSE06": 0.0}, {"member": "ZrO2", "r²SCAN+rVV10": 0.0, "r²SCAN": 0.0, "PBEsol": 0.0, "LDA": 0.1, "HSE06": 0.0}], "agreement": {"margin": 2.0, "all methods": {"on_each_member's_sign": {"agree": 0, "disagree": 0, "too_close_to_tell": 3}, "on_each_pair's_order": {"agree": 0, "disagree": 0, "too_close_to_tell": 3}}, "r²SCAN against r²SCAN+rVV10": {"on_each_member's_sign": {"agree": 0, "disagree": 0, "too_close_to_tell": 3}, "on_each_pair's_order": {"agree": 0, "disagree": 0, "too_close_to_tell": 3}, "mean_difference": 0.0, "mean_absolute_difference_as_percent_of_the_mean_size": null, "mean_absolute_difference_in_changes_between_members_as_percent_of_their_mean_size": null}, "PBEsol against r²SCAN+rVV10": {"on_each_member's_sign": {"agree": 0, "disagree": 0, "too_close_to_tell": 3}, "on_each_pair's_order": {"agree": 0, "disagree": 0, "too_close_to_tell": 3}, "mean_difference": 0.0, "mean_absolute_difference_as_percent_of_the_mean_size": null, "mean_absolute_difference_in_changes_between_members_as_percent_of_their_mean_size": null}, "LDA against r²SCAN+rVV10": {"on_each_member's_sign": {"agree": 0, "disagree": 0, "too_close_to_tell": 3}, "on_each_pair's_order": {"agree": 0, "disagree": 0, "too_close_to_tell": 3}, "mean_difference": 0.0333, "mean_absolute_difference_as_percent_of_the_mean_size": null, "mean_absolute_difference_in_changes_between_members_as_percent_of_their_mean_size": null}, "HSE06 against r²SCAN+rVV10": {"on_each_member's_sign": {"agree": 0, "disagree": 0, "too_close_to_tell": 3}, "on_each_pair's_order": {"agree": 0, "disagree": 0, "too_close_to_tell": 3}, "mean_difference": 0.0, "mean_absolute_difference_as_percent_of_the_mean_size": null, "mean_absolute_difference_in_changes_between_members_as_percent_of_their_mean_size": null}}}, {"quantity": "the polar phase's gap, in eV", "methods_and_checks": ["DFT, from structures that the learned potential PET-MAD proposed. Each semilocal functional has its own relaxations, and any other method is a single point on those of r²SCAN+rVV10. A film is a bulk cell, strained from its own composition's stress-free polar phase. The gap counts a defect's level. The nearest checks against measurements follow. The HSE06 gap, against a film of Hf0.5Zr0.5O2: 6% too high on 1 value (mark 10%). This met our marks."], "members": [{"member": "Hf0.5Zr0.5O2", "r²SCAN+rVV10": 1.73, "r²SCAN": 1.71, "PBEsol": 1.41, "LDA": 1.38, "HSE06": 2.36}, {"member": "HfO2", "r²SCAN+rVV10": 1.6, "r²SCAN": 1.58, "PBEsol": 1.3, "LDA": 1.28, "HSE06": 2.17}, {"member": "ZrO2", "r²SCAN+rVV10": 1.6, "r²SCAN": 1.58, "PBEsol": 1.28, "LDA": 1.25, "HSE06": 2.22}], "agreement": {"margin": 0.03, "all methods": {"on_each_member's_sign": {"agree": 3, "disagree": 0}, "on_each_pair's_order": {"agree": 2, "disagree": 0, "too_close_to_tell": 1}}, "r²SCAN against r²SCAN+rVV10": {"on_each_member's_sign": {"agree": 3, "disagree": 0}, "on_each_pair's_order": {"agree": 2, "disagree": 0, "too_close_to_tell": 1}, "mean_difference": -0.02, "mean_absolute_difference_as_percent_of_the_mean_size": 1.2, "mean_absolute_difference_in_changes_between_members_as_percent_of_their_mean_size": 0.0}, "PBEsol against r²SCAN+rVV10": {"on_each_member's_sign": {"agree": 3, "disagree": 0}, "on_each_pair's_order": {"agree": 2, "disagree": 0, "too_close_to_tell": 1}, "mean_difference": -0.313, "mean_absolute_difference_as_percent_of_the_mean_size": 19.1, "mean_absolute_difference_in_changes_between_members_as_percent_of_their_mean_size": 15.4}, "LDA against r²SCAN+rVV10": {"on_each_member's_sign": {"agree": 3, "disagree": 0}, "on_each_pair's_order": {"agree": 2, "disagree": 0, "too_close_to_tell": 1}, "mean_difference": -0.34, "mean_absolute_difference_as_percent_of_the_mean_size": 20.7, "mean_absolute_difference_in_changes_between_members_as_percent_of_their_mean_size": 23.1}, "HSE06 against r²SCAN+rVV10": {"on_each_member's_sign": {"agree": 3, "disagree": 0}, "on_each_pair's_order": {"agree": 2, "disagree": 0, "too_close_to_tell": 1}, "mean_difference": 0.607, "mean_absolute_difference_as_percent_of_the_mean_size": 36.9, "mean_absolute_difference_in_changes_between_members_as_percent_of_their_mean_size": 46.2}}}, {"quantity": "the barrier to uniform reversal by the tetragonal structure, in meV per formula unit", "methods_and_checks": ["DFT, from structures that the learned potential PET-MAD proposed. Each semilocal functional has its own relaxations, and any other method is a single point on those of r²SCAN+rVV10. A film is a bulk cell, strained from its own composition's stress-free polar phase. A barrier is its top over the starting state, so it leaves out the larger climb from any lower structure on the way. Barriers have no measured values. The nearest checks against measurements follow, for r²SCAN+rVV10. The steepest slope of a uniform reversal's energy against its polarisation, on the route where it's least, against the coercive fields along c of (111) HfO2 films with Ce, Y or Zr: 7.7 times as large on 5 values (mark 50%). This missed our marks. Films switch by nuclei and moving walls."], "members": [{"member": "Hf0.5Zr0.5O2", "r²SCAN+rVV10": 65.6, "r²SCAN": 63.6, "PBEsol": 63.5, "LDA": 62.1, "HSE06": 61.3}, {"member": "HfO2", "r²SCAN+rVV10": 82.2, "r²SCAN": 82.4, "PBEsol": 78.2, "LDA": 76.4, "HSE06": 76.0}, {"member": "ZrO2", "r²SCAN+rVV10": 44.8, "r²SCAN": 42.7, "PBEsol": 45.5, "LDA": 43.7, "HSE06": 41.8}], "agreement": {"margin": 2.0, "all methods": {"on_each_member's_sign": {"agree": 3, "disagree": 0}, "on_each_pair's_order": {"agree": 3, "disagree": 0}}, "r²SCAN against r²SCAN+rVV10": {"on_each_member's_sign": {"agree": 3, "disagree": 0}, "on_each_pair's_order": {"agree": 3, "disagree": 0}, "mean_difference": -1.3, "mean_absolute_difference_as_percent_of_the_mean_size": 2.2, "mean_absolute_difference_in_changes_between_members_as_percent_of_their_mean_size": 6.1}, "PBEsol against r²SCAN+rVV10": {"on_each_member's_sign": {"agree": 3, "disagree": 0}, "on_each_pair's_order": {"agree": 3, "disagree": 0}, "mean_difference": -1.8, "mean_absolute_difference_as_percent_of_the_mean_size": 3.5, "mean_absolute_difference_in_changes_between_members_as_percent_of_their_mean_size": 12.6}, "LDA against r²SCAN+rVV10": {"on_each_member's_sign": {"agree": 3, "disagree": 0}, "on_each_pair's_order": {"agree": 3, "disagree": 0}, "mean_difference": -3.47, "mean_absolute_difference_as_percent_of_the_mean_size": 5.4, "mean_absolute_difference_in_changes_between_members_as_percent_of_their_mean_size": 12.6}, "HSE06 against r²SCAN+rVV10": {"on_each_member's_sign": {"agree": 3, "disagree": 0}, "on_each_pair's_order": {"agree": 3, "disagree": 0}, "mean_difference": -4.5, "mean_absolute_difference_as_percent_of_the_mean_size": 7.0, "mean_absolute_difference_in_changes_between_members_as_percent_of_their_mean_size": 8.6}}}, {"quantity": "the barrier to uniform reversal across the cation planes, in meV per formula unit", "methods_and_checks": ["DFT, from structures that the learned potential PET-MAD proposed. Each semilocal functional has its own relaxations, and any other method is a single point on those of r²SCAN+rVV10. A film is a bulk cell, strained from its own composition's stress-free polar phase. A barrier is its top over the starting state, so it leaves out the larger climb from any lower structure on the way. Barriers have no measured values. The nearest checks against measurements follow, for r²SCAN+rVV10. The steepest slope of a uniform reversal's energy against its polarisation, on the route where it's least, against the coercive fields along c of (111) HfO2 films with Ce, Y or Zr: 7.7 times as large on 5 values (mark 50%). This missed our marks. Films switch by nuclei and moving walls."], "members": [{"member": "Hf0.5Zr0.5O2", "r²SCAN+rVV10": 135.0, "r²SCAN": 149.3, "PBEsol": 136.6, "LDA": 130.9, "HSE06": 167.5}, {"member": "HfO2", "r²SCAN+rVV10": 153.4, "r²SCAN": 168.3, "PBEsol": 153.1, "LDA": 147.4, "HSE06": 183.5}, {"member": "ZrO2", "r²SCAN+rVV10": 117.3, "r²SCAN": 131.5, "PBEsol": 120.2, "LDA": 114.4, "HSE06": 152.6}], "agreement": {"margin": 2.0, "all methods": {"on_each_member's_sign": {"agree": 3, "disagree": 0}, "on_each_pair's_order": {"agree": 3, "disagree": 0}}, "r²SCAN against r²SCAN+rVV10": {"on_each_member's_sign": {"agree": 3, "disagree": 0}, "on_each_pair's_order": {"agree": 3, "disagree": 0}, "mean_difference": 14.5, "mean_absolute_difference_as_percent_of_the_mean_size": 10.7, "mean_absolute_difference_in_changes_between_members_as_percent_of_their_mean_size": 1.9}, "PBEsol against r²SCAN+rVV10": {"on_each_member's_sign": {"agree": 3, "disagree": 0}, "on_each_pair's_order": {"agree": 3, "disagree": 0}, "mean_difference": 1.4, "mean_absolute_difference_as_percent_of_the_mean_size": 1.2, "mean_absolute_difference_in_changes_between_members_as_percent_of_their_mean_size": 8.9}, "LDA against r²SCAN+rVV10": {"on_each_member's_sign": {"agree": 3, "disagree": 0}, "on_each_pair's_order": {"agree": 3, "disagree": 0}, "mean_difference": -4.33, "mean_absolute_difference_as_percent_of_the_mean_size": 3.2, "mean_absolute_difference_in_changes_between_members_as_percent_of_their_mean_size": 8.6}, "HSE06 against r²SCAN+rVV10": {"on_each_member's_sign": {"agree": 3, "disagree": 0}, "on_each_pair's_order": {"agree": 3, "disagree": 0}, "mean_difference": 32.6, "mean_absolute_difference_as_percent_of_the_mean_size": 24.1, "mean_absolute_difference_in_changes_between_members_as_percent_of_their_mean_size": 14.4}}}, {"quantity": "the barrier on the lowest free path found, in meV per formula unit", "methods_and_checks": ["DFT, from structures that the learned potential PET-MAD proposed. Each semilocal functional has its own relaxations, and any other method is a single point on those of r²SCAN+rVV10. A film is a bulk cell, strained from its own composition's stress-free polar phase. A barrier is its top over the starting state, so it leaves out the larger climb from any lower structure on the way. On a free path the rows of atoms needn't reverse in step, so its barrier depends on the cell's size. The main method is r²SCAN+rVV10. The other methods have only the saddle that is highest in the main one. Barriers have no measured values. The nearest checks against measurements follow, for r²SCAN+rVV10. The steepest slope of a uniform reversal's energy against its polarisation, on the route where it's least, against the coercive fields along c of (111) HfO2 films with Ce, Y or Zr: 7.7 times as large on 5 values (mark 50%). This missed our marks. Films switch by nuclei and moving walls."], "members": [{"member": "Hf0.5Zr0.5O2", "r²SCAN+rVV10": 53.8, "r²SCAN": 58.6, "LDA": 51.7, "HSE06": 63.7}, {"member": "HfO2", "r²SCAN+rVV10": 53.6, "r²SCAN": 53.8, "PBEsol": 49.7, "LDA": 52.6, "HSE06": 52.1}, {"member": "ZrO2", "r²SCAN+rVV10": 43.2, "r²SCAN": 41.4, "PBEsol": 43.6, "LDA": 41.6, "HSE06": 40.8}]}, {"quantity": "the polarisation that reverses by the tetragonal structure, in μC/cm²", "methods_and_checks": ["DFT, from structures that the learned potential PET-MAD proposed. Each semilocal functional has its own relaxations, and any other method is a single point on those of r²SCAN+rVV10. A film is a bulk cell, strained from its own composition's stress-free polar phase. The nearest checks against measurements follow, for r²SCAN+rVV10. The polarisation by the tetragonal route, against spontaneous ones inferred from Y-doped HfO2 films: 12% off on 3 values (mark 20%). This met our marks. That polarisation, against √3 times the remanent one of (111) HfO2 films with Ce, Y or Zr: 2.1 times as large on 5 values (mark 20%); the changes are 46% off; 2 of 2 go the right way. This missed our marks. A remanent value counts only the part of a film that is polar and switches."], "members": [{"member": "Hf0.5Zr0.5O2", "r²SCAN+rVV10": 55.9, "r²SCAN": 53.8, "PBEsol": 56.5, "LDA": 59.1}, {"member": "HfO2", "r²SCAN+rVV10": 55.3, "r²SCAN": 53.2, "PBEsol": 55.8, "LDA": 58.3}, {"member": "ZrO2", "r²SCAN+rVV10": 55.8, "r²SCAN": 53.7, "PBEsol": 56.9, "LDA": 58.9}], "agreement": {"margin": 0.3, "all methods": {"on_each_member's_sign": {"agree": 3, "disagree": 0}, "on_each_pair's_order": {"agree": 2, "disagree": 0, "too_close_to_tell": 1}}, "r²SCAN against r²SCAN+rVV10": {"on_each_member's_sign": {"agree": 3, "disagree": 0}, "on_each_pair's_order": {"agree": 2, "disagree": 0, "too_close_to_tell": 1}, "mean_difference": -2.1, "mean_absolute_difference_as_percent_of_the_mean_size": 3.8, "mean_absolute_difference_in_changes_between_members_as_percent_of_their_mean_size": 0.0}, "PBEsol against r²SCAN+rVV10": {"on_each_member's_sign": {"agree": 3, "disagree": 0}, "on_each_pair's_order": {"agree": 2, "disagree": 0, "too_close_to_tell": 1}, "mean_difference": 0.733, "mean_absolute_difference_as_percent_of_the_mean_size": 1.3, "mean_absolute_difference_in_changes_between_members_as_percent_of_their_mean_size": 100.0}, "LDA against r²SCAN+rVV10": {"on_each_member's_sign": {"agree": 3, "disagree": 0}, "on_each_pair's_order": {"agree": 2, "disagree": 0, "too_close_to_tell": 1}, "mean_difference": 3.1, "mean_absolute_difference_as_percent_of_the_mean_size": 5.6, "mean_absolute_difference_in_changes_between_members_as_percent_of_their_mean_size": 33.3}}}, {"quantity": "the polarisation that reverses across the cation planes, in μC/cm²", "methods_and_checks": ["DFT, from structures that the learned potential PET-MAD proposed. Each semilocal functional has its own relaxations, and any other method is a single point on those of r²SCAN+rVV10. A film is a bulk cell, strained from its own composition's stress-free polar phase. The nearest checks against measurements follow, for r²SCAN+rVV10. The polarisation by the tetragonal route, against spontaneous ones inferred from Y-doped HfO2 films: 12% off on 3 values (mark 20%). This met our marks. That polarisation, against √3 times the remanent one of (111) HfO2 films with Ce, Y or Zr: 2.1 times as large on 5 values (mark 20%); the changes are 46% off; 2 of 2 go the right way. This missed our marks. A remanent value counts only the part of a film that is polar and switches."], "members": [{"member": "Hf0.5Zr0.5O2", "r²SCAN+rVV10": 65.4, "r²SCAN": 66.9, "PBEsol": 65.0, "LDA": 64.5}, {"member": "HfO2", "r²SCAN+rVV10": 66.9, "r²SCAN": 68.2, "PBEsol": 66.4, "LDA": 65.9}, {"member": "ZrO2", "r²SCAN+rVV10": 64.4, "r²SCAN": 65.9, "PBEsol": 64.1, "LDA": 63.6}], "agreement": {"margin": 0.3, "all methods": {"on_each_member's_sign": {"agree": 3, "disagree": 0}, "on_each_pair's_order": {"agree": 3, "disagree": 0}}, "r²SCAN against r²SCAN+rVV10": {"on_each_member's_sign": {"agree": 3, "disagree": 0}, "on_each_pair's_order": {"agree": 3, "disagree": 0}, "mean_difference": 1.43, "mean_absolute_difference_as_percent_of_the_mean_size": 2.2, "mean_absolute_difference_in_changes_between_members_as_percent_of_their_mean_size": 8.0}, "PBEsol against r²SCAN+rVV10": {"on_each_member's_sign": {"agree": 3, "disagree": 0}, "on_each_pair's_order": {"agree": 3, "disagree": 0}, "mean_difference": -0.4, "mean_absolute_difference_as_percent_of_the_mean_size": 0.6, "mean_absolute_difference_in_changes_between_members_as_percent_of_their_mean_size": 8.0}, "LDA against r²SCAN+rVV10": {"on_each_member's_sign": {"agree": 3, "disagree": 0}, "on_each_pair's_order": {"agree": 3, "disagree": 0}, "mean_difference": -0.9, "mean_absolute_difference_as_percent_of_the_mean_size": 1.4, "mean_absolute_difference_in_changes_between_members_as_percent_of_their_mean_size": 8.0}}}]}